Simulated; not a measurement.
{"formula": "ZrMn2C2", "space_group": "P-3m1", "property": "electric field gradients and quadrupole couplings", "method": {"name": "r²SCAN", "program": "dft", "known_error": "In our tests on 74 crystals, none a known magnet or with a U, 83 quadrupole couplings lay typically 10% from the measured ones, but small ones can be far off, and in four salts with nearly degenerate d orbitals Fe's Mössbauer splittings were mostly 1.6 to 3 times too large."}, "notes": ["The gradients are for atoms at rest. Vzz is the tensor's principal value of largest size. A coupling is the size of eQVzz/h, for the isotope's tabulated quadrupole moment Q (Stone, IAEA, INDC(NDS)-0833, 2021).", "The gradients are those of the magnetic state, whose order, uneven filling of the orbitals or slight distortion can give a site a gradient or an asymmetry that the structure's symmetry forbids. Where it makes a site's atoms differ, the largest is given. An NQR line leaves out the hyperfine field of that order, which would split it.", "The remaining notes are on the crystal's structure and ground state.", "r²SCAN can give a metal moments that are too large, or that the real one lacks, and can choose the wrong order."], "caution": "Some of these results are doubtful; see the notes after them.", "values": {"sites": {"Zr": {"Vzz_1e21_V_per_m2": 1.1, "asymmetry": 0.0, "isotope": "91Zr", "quadrupole_coupling_size_MHz": 4.69, "highest_NQR_line_MHz": 1.41}, "Mn": {"Vzz_1e21_V_per_m2": -3.02, "asymmetry": 0.0, "Vzz_axis": "along c (towards a neighbouring C)", "isotope": "55Mn", "quadrupole_coupling_size_MHz": 24.1, "highest_NQR_line_MHz": 7.23}, "C": {"Vzz_1e21_V_per_m2": 0.63, "asymmetry": 0.0}}}, "structure": {"cell": {"a": 3.306, "c": 5.747}, "sites": [["Zr", "1a", 0, 0, 0], ["Mn", "2d", "1/3", "2/3", 0.3664], ["C", "2d", "1/3", "2/3", 0.7324]], "relaxed_in": "r²SCAN", "starting_structure": "a calculated one, made by putting other elements into a structure from the Materials Project or the Crystallography Open Database and relaxing it with the learned potential PET-OMat"}, "ground_state": {"method": "r²SCAN", "program": "dft", "energy_above_hull_meV_per_atom": 80, "magnetic_order": "antiferromagnetic"}, "notes_on_the_results": {"notes": ["By Löwdin's projections, Mn's d orbitals hold 5.77 electrons, and dxy + dx²−y² − (dxz + dyz)/2 − dz² is −0.14, with z along the axis of Vzz. These counts move charge from anions to cations, so they compare only between sites with like neighbours, and to about 0.03 electron. A positive imbalance makes Vzz more positive, but uneven p orbitals, which aren't counted, often outweigh it.", "At Zr and C, a coarser mesh of k-points may change the gradient by up to a quarter, or by 0.04 × 10²¹ V/m² where it is small."]}, "run_times": {"this_property": ["r²SCAN single point with electric field gradients, 2 runs (10 atoms, spin-polarised): 11 s (2,166 k-points) and 22 s (4,116 k-points) on 16 vCPUs (AMD EPYC).", "r²SCAN single point (10 atoms, 972 k-points, spin-polarised): 13 s on 16 vCPUs (AMD EPYC).", "Together these used 12 vCPU-minutes."]}}